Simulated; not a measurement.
{"what": "The least recoil energy that knocks F off a surface, as in sputtering and in the ion step of plasma atomic layer etching", "surface": "bare Ge(100), with buckled dimers (p(2×2)), then modified (added F: 4 in the cell, or 3.1 per nm²)", "kick": "It's given to the F atom, along the outward normal.", "series": "Other records change the material, its ending, the modifier, its coverage, the kicked atoms or the angle.", "method": "Born–Oppenheimer molecular dynamics in plane-wave PAW DFT, with r²SCAN in VASP, a cutoff of 400 eV and no dipole correction. It has a shifted 2×2 mesh, Gaussian smearing of 0.08 eV, whose free energy it follows, and the PAW files F, Ge and H.", "search": "The kicked atoms are given one common velocity, and the rest start still, at 0 K. Velocity Verlet moves them on VASP's forces, with no thermostat and a time step that keeps each move under about 0.1 Å. As bonds stretch, the electrons are solved again from spin-polarised starts, and a lower state is taken. A trial near the threshold then goes back to about where that state became the lower. The energy that it still gains is added to the outward motion of the kicked atoms and their ligands. A trial ends once the leading atom has turned back, or has come clear, with whatever it carries, by 2.5 Å more than the covalent radii's sum and at least 4 Å, or by 0.8 Å less once it's over the whole slab and pulled by under 0.2 eV/Å. One that does neither in 1.6 ps or 700 steps, or that nears the slab's next image, counts as not leaving. One that is clear counts as leaving if it has energy to spare. That is its kinetic energy along the normal, less the binding that remains and the numerical drift of the total energy, of which a hot molecule, or one with atoms that weren't kicked, is charged only its rise's share. The binding comes from the slab and the fragment calculated apart, each neutral and as it stands. Kicks are tried until one that takes it off and one that doesn't lie within 6%. That assumes that a stronger kick never does less, which can fail where the atom runs into others or can take them with it. Where that seemed likely, a weaker kick was tried too.", "limits": "This is one site and one direction, and counts only the first flight. What leaves is taken to be neutral, and the electrons stay in their lowest state that was found. Their total spin is free to change, which a real flight may be too quick for, and would then cost more. There are no vibrations, which would spread the threshold, and no spin–orbit coupling, which would lower it for a heavy open-shell atom. It isn't the ion energy at which sputtering begins, since an ion passes on only part of its energy, and that has to be turned outwards.", "check_against_measurements": "Three thresholds in r²SCAN were checked against electron-beam damage. A threshold's largest part is the energy to free an atom, which was checked by 24 elements' cohesive energies, without zero-point or spin–orbit terms. In r²SCAN those are a mean of 0.36 eV (6%) off, and the differences between elements 0.51 eV (25%), of which 94% have the right sign. The three thresholds meet the marks that were set beforehand, but those differences miss theirs, of 20%, so a comparison between elemental solids is rough. Its bonds to other elements weren't checked.", "slab": "F₄Ge₅₆H₁₆, over 128 Å². The slab was cut from the bulk crystal, with 7 atomic layers and an H-capped back. The lowest 2 layers and their H are held. Of the surface before its modification: The p(2×2) buckling stands in for the real face's closely related c(4×2). The modified layer is the lowest, in r²SCAN+rVV10 in our DFT code, of those that learned potentials proposed after 5,568 trial structures. A plasma leaves a layer that is less ordered, and often thicker. Its lattice is r²SCAN+rVV10's, from our DFT code. Its free atoms were relaxed in r²SCAN in VASP, to a largest force of 0.04 eV/Å.", "threshold_in_r²SCAN": {"eV": 5.07, "between_eV": [4.887, 5.156], "found": "where the spare energy vanishes, by interpolation", "the_F_leaves_just_above_it_as": "F", "ratio_to_the_frozen_removal_energy": 1.07}, "the_kicked_atoms": {"about": "In r²SCAN, before the kick. Bonds are judged by distance, up to 1.25 times the covalent radii's sum, but none is counted between a compound's cations, and only one for an H on a non-metal. Bader's charges scatter by about 0.1 e between like atoms, and divide a bond between the host's own atoms unreliably.", "kicked_mass_Da": 19.0, "depth_of_the_F_under_the_highest_atom_Å": 0.0, "bonds_to_the_rest_Å": {"F–Ge": [1.77]}, "Bader_charges_e": {"the_kicked_F": -0.67, "mean_of_the_atoms_that_hold_it": {"Ge": 0.63}}, "the_slab's_gap_on_these_k_points_eV": 0.67}, "frozen_removal_energy": {"about": "The energy to take the kicked atoms far away with every atom frozen, theirs and the slab's, as single points on the r²SCAN structure. The slab and the free atoms are each neutral, and each the lowest that a few starting spins led to. The other methods start from r²SCAN's electronic states, and only rVV10 has long-range dispersion. Nothing relaxes, so it's more than a desorption energy.", "eV": {"r²SCAN": 4.74, "r²SCAN+rVV10": 4.78, "PBEsol": 5.1, "RPBE": 4.55, "HSE06": 4.61}, "the_methods": "agree that it costs energy", "spread_eV": 0.55, "spread_%_of_r²SCAN's": 11.7, "moments_in_r²SCAN_μB": {"free F": 1, "the slab that is left": 1.0}}, "trials_in_r²SCAN": [{"kick_eV": 4.887, "outcome": "F comes clear, but would fall back", "after_fs": 82, "steps_calculated": 40, "highest_rise_Å": 2.82, "kinetic_energy_along_the_normal_eV": 0.39, "binding_that_remains_eV": 0.57, "spare_eV": -0.2, "gained_by_changes_of_spin_state_eV": 0.01, "drift_of_the_total_energy_%_of_the_kick": 0.6}, {"kick_eV": 5.156, "outcome": "F leaves", "after_fs": 76, "steps_calculated": 38, "highest_rise_Å": 2.97, "kinetic_energy_along_the_normal_eV": 0.67, "binding_that_remains_eV": 0.54, "spare_eV": 0.1, "gained_by_changes_of_spin_state_eV": 0.02, "drift_of_the_total_energy_%_of_the_kick": 0.5}, {"kick_eV": 6.942, "outcome": "F leaves", "after_fs": 45, "steps_calculated": 35, "highest_rise_Å": 2.76, "kinetic_energy_along_the_normal_eV": 2.61, "binding_that_remains_eV": 0.53, "spare_eV": 2.03, "gained_by_changes_of_spin_state_eV": 0.01, "drift_of_the_total_energy_%_of_the_kick": 0.7}], "the_slowest_flight_that_left": {"about": "In r²SCAN, after the kick of 5.156 eV. The rise, the kinetic energy and the pull are along the normal, for the centre of mass of the kicked atoms with any ligands that hung on them, less any that have broken away. Their moment is that within the PAW spheres, which hold only part of it.", "columns": ["fs", "rise_Å", "kinetic_energy_eV", "the_cell's_potential_energy_eV", "pull_back_eV_per_Å", "moment_μB"], "rows": [[7.82, 0.53, 3.8, 1.36, 3.28, 0.0], [17.45, 1.06, 2.28, 2.78, 2.4, 0.0], [29.91, 1.58, 1.37, 3.61, 1.17, 0.42], [42.61, 2.02, 0.99, 3.99, 0.62, 0.51], [60.23, 2.54, 0.76, 4.23, 0.27, 0.55]], "hardest_pull_eV_per_Å": 3.32, "at_a_rise_of_Å": 0.45, "as_F_comes_clear": {"angle_from_the_normal_deg": 14, "kinetic_energy_of_its_sideways_motion_eV": 0.04, "kinetic_energy_of_the_slab_eV": 0.15, "largest_move_of_an_atom_of_the_slab_Å": 0.38}}, "least_energy_of_a_particle_that_could_give_the_kick": {"about": "By the kinematics of one elastic head-on collision, from the r²SCAN threshold. They hold only for one direct hit from behind the atom, as by an electron that has crossed a thin foil, and aren't thresholds for a plasma's ions.", "an_ion_eV": {"He": 8.81, "Ne": 5.07, "Ar": 5.8, "Kr": 8.41, "Xe": 11.5}, "an_electron_keV": 42.1}, "tests_of_the_method": {"The frozen removal energy in r²SCAN on a Γ-centred 3×3 mesh": {"eV": 4.75, "difference_eV": 0.0, "difference_%": 0.0}}, "structure": {"about": "In Å, with atoms counted from 0.", "cell": [[11.313, 0.0, 0.0], [0.0, 11.313, 0.0], [0.0, 0.0, 24.8]], "symbols": ["Ge", "Ge", "Ge", "Ge", "Ge", "Ge", "Ge", "Ge", "Ge", "Ge", "Ge", "Ge", "Ge", "Ge", "Ge", "Ge", "H", "H", "H", "H", "H", "H", "H", "H", "H", "H", "H", "H", "H", "H", "H", "H", "Ge", "Ge", "Ge", "Ge", "Ge", "Ge", "Ge", "Ge", "Ge", "Ge", "Ge", "Ge", "Ge", "Ge", "Ge", "Ge", "Ge", "Ge", "Ge", "Ge", "F", "F", "Ge", "Ge", "Ge", "Ge", "Ge", "Ge", "Ge", "Ge", "Ge", "Ge", "Ge", "Ge", "Ge", "Ge", "Ge", "Ge", "Ge", "Ge", "Ge", "Ge", "F", "F"], "positions": [[8.485, 5.657, 2.938], [0.0, 8.485, 2.938], [8.485, 0.0, 2.938], [0.0, 2.828, 2.938], [2.828, 5.657, 2.938], [5.657, 8.485, 2.938], [2.828, 0.0, 2.938], [5.657, 2.828, 2.938], [9.899, 4.243, 4.352], [1.414, 7.071, 4.352], [9.899, 9.899, 4.352], [1.414, 1.414, 4.352], [4.243, 4.243, 4.352], [7.071, 7.071, 4.352], [4.243, 9.899, 4.352], [7.071, 1.414, 4.352], [7.63, 4.815, 2.007], [9.34, 6.498, 2.007], [0.842, 9.34, 2.007], [10.472, 7.63, 2.007], [7.648, 10.459, 2.0], [9.322, 0.855, 2.0], [10.459, 1.992, 2.0], [0.855, 3.665, 2.0], [1.992, 4.802, 2.0], [3.665, 6.511, 2.0], [4.802, 7.648, 2.0], [6.511, 9.322, 2.0], [1.974, 10.472, 2.007], [3.683, 0.842, 2.007], [4.815, 1.974, 2.007], [6.498, 3.683, 2.007], [-0.034, 5.691, 5.774], [2.817, 8.496, 5.759], [11.341, -0.028, 5.764], [2.841, 2.816, 5.773], [1.4, 4.258, 7.115], [4.249, 7.064, 7.105], [1.428, 9.886, 7.246], [4.233, 1.425, 7.284], [2.863, 5.633, 8.5], [5.679, 8.451, 8.499], [2.792, 0.005, 8.725], [5.652, 2.866, 8.726], [4.278, 4.401, 10.103], [6.911, 7.036, 10.099], [4.292, 9.854, 10.046], [7.117, 1.366, 10.046], [5.302, 6.013, 11.774], [8.047, 8.921, 11.191], [6.265, -0.607, 11.234], [9.268, 2.046, 10.955], [8.393, 8.563, 12.892], [5.853, -0.197, 12.905], [-5.691, 0.034, 5.774], [-2.84, 2.839, 5.759], [5.684, -5.684, 5.764], [-2.816, -2.841, 5.773], [-4.257, -1.399, 7.115], [-1.408, 1.407, 7.105], [-4.228, 4.229, 7.246], [-1.424, -4.232, 7.284], [-2.794, -0.023, 8.5], [0.022, 2.795, 8.499], [-2.865, -5.652, 8.725], [-0.004, -2.79, 8.726], [-1.379, -1.255, 10.103], [1.254, 1.379, 10.099], [-1.365, 4.198, 10.046], [1.46, -4.291, 10.046], [-0.354, 0.356, 11.774], [2.39, 3.264, 11.191], [0.608, -6.264, 11.234], [3.612, -3.611, 10.955], [2.736, 2.906, 12.893], [0.196, -5.854, 12.905]], "held_atoms": [0, 1, 2, 3, 4, 5, 6, 7, 8, 9, 10, 11, 12, 13, 14, 15, 16, 17, 18, 19, 20, 21, 22, 23, 24, 25, 26, 27, 28, 29, 30, 31], "kicked_atoms": [53], "direction_of_the_kick": [0, 0, 1], "moves_of_over_0.2_Å_by_the_end_of_the_trial_at_5.156_eV": {"Ge 50": [-0.07, 0.07, 0.37], "F 53": [0.3, -0.3, 2.97]}}, "run_times": ["r²SCAN relaxation in VASP (76 atoms): 670 s on 32 vCPUs (Intel Xeon).", "single point in VASP (r²SCAN), 7 runs (75 to 76 atoms): 88 to 444 s each on 32 vCPUs (AMD EPYC, Intel Xeon).", "single points of a free atom or molecule in VASP, in several spin states (r²SCAN) (1 atoms): 45 s on 16 vCPUs (AMD EPYC).", "a leg of a r²SCAN trajectory in VASP, 6 runs (76 atoms): 1,665 to 4,898 s each on 32 vCPUs (AMD EPYC, Intel Xeon).", "single points in VASP (r²SCAN, r²SCAN+rVV10, PBEsol, RPBE), 2 runs (75 to 76 atoms): 148 to 349 s each on 32 vCPUs (Intel Xeon).", "single points of a free atom or molecule in VASP, in several spin states (r²SCAN, r²SCAN+rVV10, PBEsol, RPBE) (1 atoms): 59 s on 16 vCPUs (AMD EPYC).", "r²SCAN single point in VASP, with Bader's charges by critic2 (76 atoms): 122 s on 32 vCPUs (Intel Xeon).", "single points in VASP (r²SCAN, HSE06), 2 runs (75 to 76 atoms): 840 to 1,568 s each on 32 vCPUs (AMD EPYC, Intel Xeon).", "single points of a free atom or molecule in VASP, in several spin states (r²SCAN, HSE06) (1 atoms): 47 s on 16 vCPUs (AMD EPYC)."]}